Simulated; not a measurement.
{"material": "YAg on CdTe(001)", "family": "metallic compounds on III–V and II–VI semiconductors", "design": {"semiconductor": "CdTe", "face": "(001)", "contact": "YAg"}, "name": "YAg on CdTe(001)", "semiconductor": "CdTe", "semiconductor_face": "(001)", "contact": "YAg", "contact_structure": "relaxed from COD 1509564", "contact_space_group": "Pm-3m", "spin": "none, so any magnetic order is left out", "terminating_element": null, "segregated_element": null, "method": "Periodic cells of alternating semiconductor and contact, each with two interfaces and its own orientation of the contact, which takes the strain. The learned potential PET-MAD chose each cell's endings and arrangement. Our DFT code then relaxed all but the semiconductor's middle in r²SCAN (PAW, 480 eV). A barrier joins r²SCAN's Fermi level to the bulk's HSE06 band edges through the electrostatic potential in that middle, with spin–orbit coupling in the valence edge. It and the interface energy are means of the cell's two interfaces. The interface energy is against the bulk semiconductor and the strained contact, whose strain energy is the learned potential's, at the chemical potentials given, which are in the middle of any range that is left free, and against the pure element for any added atoms. That with no reservoir has each cell at the potentials that favour it least, of those that the two crystals allow. A relaxation has settled once its forces are under 0.12 eV/Å and the next step promises under 0.03 eV, or once they are under 0.35 eV/Å and two steps have gained under 0.03 eV.", "check_against_measurements": {"summary": "This method failed its comparison with measurements on such contacts. Against 47 published barriers of cleanly laid contacts on III–V crystals, nearly all pure metals and two on an antimony-covered face, it was 0.30 eV off (root mean square), and 0.19 eV too low on average. The difference between two contacts on one crystal was 0.22 eV off, which is worse than the 0.17 eV of predicting none, though the difference between two semiconductors under one metal did beat that. These compounds, the ordered alloys and interface energies are unchecked. So these values are this method's, and aren't known to be a real contact's.", "properties": {}}, "notes": ["every interface is clean and at 0 K; the search lets the outer 3 to 4 Å of each crystal mix, which for a reactive metal can take up most or all of the contact, as that may be only 11 Å thick", "the search is short and can miss the lowest arrangement, and the barriers have no image lowering or band bending", "the k-mesh is shifted to leave out the zone's centre, so states at a band's very edge aren't sampled; a negative barrier means that the Fermi level lies in the band, and its size is rough", "VASP supplied the band edges' small steps from the k-mesh to the true extrema, and the spin–orbit shift", "the comparison with measurements above has no II–VI crystal; in a separate one, electron barriers on ZnS, ZnTe and CdTe were nearly 0.4 eV too low"], "caution": "Some of these results are doubtful; see the notes after them.", "electron_barrier_eV": 0.03, "hole_barrier_eV": 1.21, "hse06_band_gap_eV": 1.24, "interface_energy_J_per_m2": -0.9, "interface_energy_with_no_reservoir_J_per_m2": -0.4, "values_are": "means over the cells", "cells_without_a_result": 0, "barrier_standard_error_eV": 0.11, "barrier_standard_error_is": "from these cells' scatter", "chemical_potentials_against_the_elements_eV": {"Cd": -0.57, "Te": -0.57, "Y": -0.34, "Ag": -0.34}, "cells": [{"contact_face": "(100)", "contact_strains_percent": [1.2, 1.2], "area_angstrom2": 107.6, "formula": "Ag32Cd35Te41Y43", "electron_barrier_eV": -0.12, "hole_barrier_eV": 1.37, "interface_energy_J_per_m2": -0.86, "rough_electron_barriers_at_the_semiconductors_upper_and_lower_faces_from_the_field_in_its_middle_eV": [-0.23, -0.02], "k_mesh": [4, 4, 1], "largest_force_eV_per_angstrom": 0.049, "relaxation_settled": true, "thickest_mixed_layer_angstrom": 2.6, "contact_atoms": 75, "contact_atoms_over_3.6_angstrom_from_the_semiconductors": 53, "structure_from_the_learned_potential": {"lattice_angstrom": [[4.639, 9.278, 0.0], [-9.278, 4.639, 0.0], [-0.085, 3.06, 42.247]], "species": ["Ag", "Ag", "Ag", "Ag", "Ag", "Ag", "Ag", "Ag", "Y", "Y", "Y", "Y", "Y", "Y", "Y", "Y", "Te", "Te", "Te", "Te", "Te", "Te", "Cd", "Y", "Cd", "Cd", "Cd", "Cd", "Te", "Te", "Te", "Te", "Te", "Cd", "Cd", "Cd", "Cd", "Cd", "Te", "Te", "Te", "Te", "Te", "Cd", "Cd", "Cd", "Cd", "Cd", "Te", "Te", "Te", "Te", "Te", "Cd", "Cd", "Cd", "Cd", "Cd", "Te", "Te", "Te", "Te", "Te", "Cd", "Cd", "Cd", "Cd", "Cd", "Te", "Te", "Te", "Te", "Te", "Cd", "Cd", "Cd", "Cd", "Cd", "Te", "Te", "Te", "Te", "Te", "Cd", "Y", "Cd", "Y", "Y", "Te", "Te", "Te", "Cd", "Te", "Cd", "Cd", "Te", "Y", "Y", "Y", "Y", "Y", "Y", "Y", "Ag", "Ag", "Ag", "Ag", "Ag", "Ag", "Ag", "Ag", "Y", "Y", "Y", "Y", "Y", "Y", "Y", "Y", "Ag", "Ag", "Ag", "Ag", "Ag", "Ag", "Ag", "Ag", "Y", "Y", "Y", "Y", "Y", "Y", "Y", "Y", "Ag", "Ag", "Ag", "Ag", "Ag", "Ag", "Ag", "Ag", "Y", "Y", "Y", "Y", "Y", "Y", "Y", "Y"], "cartesian_positions_angstrom": [[-3.529, 11.568, -15.981], [-5.892, 6.836, -15.994], [1.094, 9.249, -15.952], [-1.253, 4.528, -15.96], [-0.094, 1.094, -15.889], [-4.731, 3.384, -15.873], [2.175, 5.709, -15.87], [-2.42, 8.063, -15.807], [-4.772, 9.234, -14.296], [-0.106, 6.895, -14.237], [3.34, 8.033, -14.041], [-3.526, 5.769, -14.044], [1.052, 3.394, -13.998], [-7.037, 4.546, -13.928], [-1.249, 10.304, -13.935], [-2.419, 2.245, -13.787], [-3.669, 11.285, -12.33], [-0.063, 1.012, -12.244], [-5.685, 7.151, -12.294], [-1.139, 4.844, -12.245], [-4.733, 3.497, -12.241], [0.932, 8.95, -12.221], [2.141, 5.762, -12.086], [-4.699, 9.267, -10.265], [-1.523, 9.018, -9.958], [1.139, 4.798, -9.644], [-0.068, 0.128, -9.493], [-4.595, 4.465, -9.478], [-4.66, 11.568, -8.236], [-4.612, 6.963, -8.249], [0.008, 2.547, -8.155], [-0.001, 7.036, -8.266], [0.015, 11.292, -8.244], [2.229, 6.981, -6.544], [-2.387, 2.328, -6.522], [-2.212, 6.938, -6.542], [-2.242, 11.602, -6.552], [-6.946, 6.946, -6.515], [2.32, 9.278, -4.92], [-2.32, 4.639, -4.92], [-2.32, 9.278, -4.92], [-6.959, 4.639, -4.92], [-6.959, 9.278, -4.92], [-4.639, 9.278, -3.28], [0.0, 0.0, -3.28], [0.0, 4.639, -3.28], [0.0, 9.278, -3.28], [-4.639, 4.639, -3.28], [-4.639, 11.598, -1.64], [0.0, 2.32, -1.64], [0.0, 6.959, -1.64], [0.0, 11.598, -1.64], [-4.639, 6.959, -1.64], [-2.32, 6.959, 0.0], [-2.32, 11.598, 0.0], [-6.959, 6.959, 0.0], [2.32, 6.959, 0.0], [-2.32, 2.32, 0.0], [-2.32, 9.278, 1.64], [-6.959, 4.639, 1.64], [-6.959, 9.278, 1.64], [2.32, 9.278, 1.64], [-2.32, 4.639, 1.64], [0.0, 4.639, 3.28], [0.0, 9.278, 3.28], [-4.639, 4.639, 3.28], [-4.639, 9.278, 3.28], [0.0, 0.0, 3.28], [0.0, 6.959, 4.92], [0.0, 11.598, 4.92], [-4.639, 6.959, 4.92], [-4.639, 11.598, 4.92], [0.0, 2.32, 4.92], [-6.941, 6.777, 6.47], [2.364, 6.651, 6.531], [-2.327, 2.588, 6.699], [-2.336, 7.06, 6.504], [-2.352, 11.69, 6.515], [-7.182, 4.644, 8.293], [-2.104, 9.37, 8.107], [-6.421, 8.926, 8.287], [-2.012, 4.954, 8.439], [2.277, 8.171, 8.989], [0.657, 10.438, 8.592], [0.632, 5.777, 9.839], [0.821, 2.372, 9.877], [-4.64, 3.952, 9.721], [-3.86, 8.988, 10.473], [-5.012, 6.342, 11.604], [-2.411, 11.544, 11.536], [-1.155, 7.626, 11.621], [2.612, 8.85, 11.874], [3.01, 5.486, 11.91], [0.728, 0.75, 12.29], [-0.171, 3.766, 12.279], [-3.29, 2.822, 12.244], [-0.583, 9.868, 13.623], [-2.615, 5.685, 13.631], [-4.595, 11.871, 13.814], [-5.861, 4.117, 13.739], [-6.716, 7.7, 13.857], [0.862, 6.496, 13.774], [-1.388, 1.509, 14.248], [-0.149, 4.117, 15.429], [2.022, 8.529, 15.633], [-8.07, 5.248, 15.506], [-3.694, 3.075, 15.705], [-2.334, 11.299, 15.76], [-4.881, 6.196, 15.766], [-1.156, 7.55, 15.756], [3.052, 5.42, 15.811], [-5.968, 4.131, 17.539], [-0.099, 9.946, 17.325], [-1.317, 1.835, 17.556], [-4.831, 12.335, 17.353], [-3.672, 8.785, 16.989], [-2.445, 5.271, 17.352], [0.934, 6.412, 17.529], [-7.178, 7.587, 17.395], [-4.738, 6.557, 19.077], [-3.611, 2.989, 19.266], [-0.197, 4.091, 19.313], [-8.31, 5.327, 19.291], [-2.55, 10.956, 19.046], [-1.462, 7.704, 19.065], [2.149, 8.786, 19.241], [-5.867, 9.902, 19.086], [-5.966, 4.138, 21.025], [-0.205, 9.936, 20.951], [-1.341, 1.806, 21.076], [-4.797, 12.23, 20.953], [-3.657, 8.777, 20.945], [-2.5, 5.329, 21.003], [0.979, 6.454, 21.011], [-7.102, 7.626, 21.004], [-4.809, 6.447, 22.835], [-3.656, 3.016, 22.81], [-0.177, 4.151, 22.812], [-8.26, 5.31, 22.803], [-2.494, 11.099, 22.805], [-1.337, 7.612, 22.813], [2.122, 8.752, 22.748], [-5.977, 9.933, 22.81], [-5.975, 4.131, 24.633], [-0.173, 9.943, 24.522], [-1.339, 1.808, 24.62], [-4.821, 12.264, 24.499], [-3.646, 8.784, 24.589], [-2.491, 5.303, 24.655], [0.989, 6.462, 24.606], [-7.131, 7.622, 24.615]]}, "structure_relaxed_in_r2scan": {"lattice_angstrom": [[4.639, 9.278, 0.0], [-9.278, 4.639, 0.0], [-0.074, 3.056, 42.273]], "species": ["Ag", "Ag", "Ag", "Ag", "Ag", "Ag", "Ag", "Ag", "Y", "Y", "Y", "Y", "Y", "Y", "Y", "Y", "Te", "Te", "Te", "Te", "Te", "Te", "Cd", "Y", "Cd", "Cd", "Cd", "Cd", "Te", "Te", "Te", "Te", "Te", "Cd", "Cd", "Cd", "Cd", "Cd", "Te", "Te", "Te", "Te", "Te", "Cd", "Cd", "Cd", "Cd", "Cd", "Te", "Te", "Te", "Te", "Te", "Cd", "Cd", "Cd", "Cd", "Cd", "Te", "Te", "Te", "Te", "Te", "Cd", "Cd", "Cd", "Cd", "Cd", "Te", "Te", "Te", "Te", "Te", "Cd", "Cd", "Cd", "Cd", "Cd", "Te", "Te", "Te", "Te", "Te", "Cd", "Y", "Cd", "Y", "Y", "Te", "Te", "Te", "Cd", "Te", "Cd", "Cd", "Te", "Y", "Y", "Y", "Y", "Y", "Y", "Y", "Ag", "Ag", "Ag", "Ag", "Ag", "Ag", "Ag", "Ag", "Y", "Y", "Y", "Y", "Y", "Y", "Y", "Y", "Ag", "Ag", "Ag", "Ag", "Ag", "Ag", "Ag", "Ag", "Y", "Y", "Y", "Y", "Y", "Y", "Y", "Y", "Ag", "Ag", "Ag", "Ag", "Ag", "Ag", "Ag", "Ag", "Y", "Y", "Y", "Y", "Y", "Y", "Y", "Y"], "cartesian_positions_angstrom": [[-3.538, 11.573, -16.009], [-5.903, 6.826, -16.012], [1.096, 9.243, -15.983], [-1.258, 4.525, -15.998], [-0.11, 1.1, -15.927], [-4.735, 3.384, -15.929], [2.163, 5.711, -15.921], [-2.424, 8.062, -15.768], [-4.78, 9.235, -14.329], [-0.11, 6.896, -14.242], [3.342, 8.038, -14.027], [-3.526, 5.768, -14.014], [1.04, 3.377, -13.997], [-7.038, 4.532, -13.941], [-1.247, 10.306, -13.908], [-2.413, 2.246, -13.785], [-3.693, 11.263, -12.329], [-0.055, 1.002, -12.266], [-5.702, 7.185, -12.29], [-1.116, 4.846, -12.237], [-4.738, 3.498, -12.24], [0.935, 8.94, -12.211], [2.12, 5.779, -12.096], [-4.679, 9.254, -10.269], [-1.55, 8.988, -10.015], [1.219, 4.791, -9.635], [-0.093, 0.132, -9.533], [-4.574, 4.44, -9.502], [-4.657, 11.591, -8.214], [-4.604, 6.923, -8.217], [-0.003, 2.539, -8.156], [0.001, 7.034, -8.271], [0.011, 11.271, -8.238], [2.221, 6.982, -6.568], [-2.387, 2.328, -6.544], [-2.204, 6.934, -6.567], [-2.238, 11.604, -6.57], [-6.963, 6.942, -6.544], [2.32, 9.278, -4.92], [-2.32, 4.639, -4.92], [-2.32, 9.278, -4.92], [-6.959, 4.639, -4.92], [-6.959, 9.278, -4.92], [-4.639, 9.278, -3.28], [0.0, 0.0, -3.28], [0.0, 4.639, -3.28], [0.0, 9.278, -3.28], [-4.639, 4.639, -3.28], [-4.639, 11.598, -1.64], [0.0, 2.32, -1.64], [0.0, 6.959, -1.64], [0.0, 11.598, -1.64], [-4.639, 6.959, -1.64], [-2.32, 6.959, 0.0], [-2.32, 11.598, 0.0], [-6.959, 6.959, 0.0], [2.32, 6.959, 0.0], [-2.32, 2.32, 0.0], [-2.32, 9.278, 1.64], [-6.959, 4.639, 1.64], [-6.959, 9.278, 1.64], [2.32, 9.278, 1.64], [-2.32, 4.639, 1.64], [0.0, 4.639, 3.28], [0.0, 9.278, 3.28], [-4.639, 4.639, 3.28], [-4.639, 9.278, 3.28], [0.0, 0.0, 3.28], [0.0, 6.959, 4.92], [0.0, 11.598, 4.92], [-4.639, 6.959, 4.92], [-4.639, 11.598, 4.92], [0.0, 2.32, 4.92], [-6.942, 6.809, 6.519], [2.364, 6.668, 6.567], [-2.366, 2.62, 6.736], [-2.339, 7.074, 6.516], [-2.358, 11.722, 6.541], [-7.226, 4.667, 8.305], [-2.101, 9.39, 8.081], [-6.376, 8.993, 8.235], [-2.023, 4.974, 8.406], [2.293, 8.188, 9.025], [0.629, 10.388, 8.588], [0.628, 5.75, 9.848], [0.722, 2.422, 9.882], [-4.644, 3.97, 9.711], [-3.835, 9.0, 10.495], [-5.018, 6.34, 11.586], [-2.389, 11.557, 11.515], [-1.183, 7.635, 11.571], [2.643, 8.821, 11.898], [3.023, 5.46, 11.932], [0.752, 0.725, 12.329], [-0.182, 3.75, 12.287], [-3.265, 2.774, 12.202], [-0.562, 9.838, 13.609], [-2.593, 5.679, 13.606], [-4.553, 11.88, 13.811], [-5.807, 4.078, 13.744], [-6.74, 7.645, 13.868], [0.84, 6.467, 13.756], [-1.375, 1.475, 14.237], [-0.143, 4.094, 15.429], [1.998, 8.487, 15.598], [-8.039, 5.208, 15.467], [-3.681, 3.088, 15.728], [-2.326, 11.265, 15.769], [-4.862, 6.181, 15.758], [-1.162, 7.566, 15.732], [3.05, 5.418, 15.8], [-5.968, 4.126, 17.538], [-0.077, 9.936, 17.316], [-1.309, 1.842, 17.541], [-4.84, 12.34, 17.349], [-3.678, 8.786, 17.023], [-2.425, 5.265, 17.336], [0.931, 6.391, 17.517], [-7.175, 7.573, 17.392], [-4.719, 6.565, 19.038], [-3.612, 2.994, 19.254], [-0.19, 4.086, 19.325], [-8.309, 5.322, 19.314], [-2.548, 10.948, 19.033], [-1.468, 7.713, 19.035], [2.154, 8.777, 19.247], [-5.854, 9.898, 19.065], [-5.957, 4.148, 21.038], [-0.204, 9.933, 20.944], [-1.344, 1.803, 21.063], [-4.795, 12.216, 20.939], [-3.654, 8.77, 20.943], [-2.501, 5.341, 20.984], [0.988, 6.457, 21.018], [-7.078, 7.63, 20.985], [-4.806, 6.444, 22.885], [-3.648, 3.017, 22.819], [-0.18, 4.144, 22.824], [-8.253, 5.308, 22.8], [-2.488, 11.101, 22.773], [-1.331, 7.6, 22.84], [2.125, 8.757, 22.761], [-5.975, 9.926, 22.823], [-5.977, 4.124, 24.649], [-0.171, 9.945, 24.523], [-1.33, 1.803, 24.64], [-4.813, 12.263, 24.487], [-3.642, 8.787, 24.614], [-2.486, 5.298, 24.674], [0.997, 6.457, 24.622], [-7.132, 7.618, 24.621]]}}, {"contact_face": "(110)", "contact_strains_percent": [1.2, -4.6], "area_angstrom2": 107.6, "formula": "Ag30Cd35Te42Y37", "electron_barrier_eV": -0.18, "hole_barrier_eV": 1.43, "interface_energy_J_per_m2": -0.84, "rough_electron_barriers_at_the_semiconductors_upper_and_lower_faces_from_the_field_in_its_middle_eV": [-0.28, -0.08], "depth_of_the_deepest_atom_whose_bonding_differs_from_the_bulks_angstrom": 5.0, "k_mesh": [4, 4, 1], "largest_force_eV_per_angstrom": 0.079, "relaxation_settled": true, "thickest_mixed_layer_angstrom": 5.4, "contact_atoms": 67, "contact_atoms_over_3.6_angstrom_from_the_semiconductors": 34, "structure_from_the_learned_potential": {"lattice_angstrom": [[4.639, 9.278, 0.0], [-9.278, 4.639, 0.0], [-0.156, -4.506, 39.696]], "species": ["Y", "Ag", "Ag", "Ag", "Ag", "Y", "Y", "Ag", "Y", "Y", "Ag", "Y", "Y", "Te", "Te", "Te", "Ag", "Te", "Y", "Y", "Te", "Y", "Te", "Y", "Y", "Cd", "Cd", "Cd", "Cd", "Cd", "Te", "Te", "Te", "Te", "Te", "Cd", "Cd", "Cd", "Cd", "Cd", "Te", "Te", "Te", "Te", "Te", "Cd", "Cd", "Cd", "Cd", "Cd", "Te", "Te", "Te", "Te", "Te", "Cd", "Cd", "Cd", "Cd", "Cd", "Te", "Te", "Te", "Te", "Te", "Cd", "Cd", "Cd", "Cd", "Cd", "Te", "Te", "Te", "Te", "Te", "Cd", "Cd", "Cd", "Cd", "Cd", "Te", "Te", "Te", "Te", "Te", "Y", "Cd", "Cd", "Cd", "Y", "Cd", "Te", "Te", "Te", "Te", "Cd", "Y", "Y", "Y", "Y", "Te", "Te", "Y", "Ag", "Ag", "Ag", "Ag", "Ag", "Ag", "Ag", "Y", "Ag", "Ag", "Y", "Y", "Y", "Ag", "Y", "Y", "Ag", "Y", "Ag", "Y", "Ag", "Y", "Ag", "Y", "Ag", "Y", "Ag", "Y", "Ag", "Y", "Ag", "Y", "Ag", "Y", "Ag", "Y", "Ag", "Y", "Ag", "Y", "Ag"], "cartesian_positions_angstrom": [[0.444, 11.188, -15.657], [0.953, 8.085, -15.551], [-1.681, 3.59, -15.536], [-7.506, 6.273, -15.501], [-2.239, 9.523, -15.411], [-2.792, 12.529, -15.313], [-4.992, 8.009, -15.28], [-4.57, 4.961, -15.354], [1.145, 4.749, -15.068], [-1.795, 6.609, -15.076], [-5.485, 11.001, -15.074], [3.488, 9.813, -14.764], [0.134, 9.25, -12.91], [-5.523, 2.784, -12.87], [0.237, 2.659, -12.775], [-3.772, 6.614, -12.656], [-6.333, 9.244, -12.589], [-4.452, 12.624, -12.639], [-2.604, 3.594, -12.604], [-3.377, 9.753, -12.539], [0.202, 6.324, -12.488], [-6.643, 5.603, -12.519], [2.085, 10.174, -10.927], [2.566, 7.25, -10.632], [0.339, 4.27, -10.144], [-1.292, 9.233, -10.049], [-5.654, 8.929, -9.901], [-2.699, 5.053, -9.845], [-8.339, 4.768, -9.753], [-5.597, 4.364, -9.744], [0.138, 6.841, -8.454], [-4.673, 11.534, -8.385], [-4.5, 6.912, -8.24], [-0.181, 11.405, -8.191], [0.008, 2.237, -8.03], [2.34, 6.97, -6.546], [-2.49, 2.313, -6.551], [-2.179, 6.978, -6.535], [-2.366, 11.61, -6.493], [-6.844, 6.955, -6.514], [2.32, 9.278, -4.92], [-2.32, 4.639, -4.92], [-2.32, 9.278, -4.92], [-6.959, 4.639, -4.92], [-6.959, 9.278, -4.92], [-4.639, 9.278, -3.28], [0.0, 0.0, -3.28], [0.0, 4.639, -3.28], [0.0, 9.278, -3.28], [-4.639, 4.639, -3.28], [-4.639, 11.598, -1.64], [0.0, 2.32, -1.64], [0.0, 6.959, -1.64], [0.0, 11.598, -1.64], [-4.639, 6.959, -1.64], [-2.32, 6.959, 0.0], [-2.32, 11.598, 0.0], [-6.959, 6.959, 0.0], [2.32, 6.959, 0.0], [-2.32, 2.32, 0.0], [-2.32, 9.278, 1.64], [-6.959, 4.639, 1.64], [-6.959, 9.278, 1.64], [2.32, 9.278, 1.64], [-2.32, 4.639, 1.64], [0.0, 4.639, 3.28], [0.0, 9.278, 3.28], [-4.639, 4.639, 3.28], [-4.639, 9.278, 3.28], [0.0, 0.0, 3.28], [0.0, 6.959, 4.92], [0.0, 11.598, 4.92], [-4.639, 6.959, 4.92], [-4.639, 11.598, 4.92], [0.0, 2.32, 4.92], [-7.108, 7.155, 6.482], [2.364, 6.744, 6.615], [-2.337, 2.404, 6.579], [-2.18, 7.2, 6.468], [-2.323, 11.624, 6.536], [2.414, 9.239, 8.086], [-2.407, 4.842, 8.145], [-6.899, 4.726, 8.162], [-2.574, 9.347, 8.302], [-6.818, 9.146, 8.418], [-4.685, 6.95, 8.504], [0.002, 9.284, 9.489], [-4.761, 13.496, 10.052], [-6.556, 3.991, 10.972], [-2.033, 4.718, 11.121], [-5.412, 11.18, 11.446], [-3.98, 2.257, 11.273], [0.06, 2.374, 11.343], [-0.699, 7.461, 11.567], [-4.598, 6.514, 11.483], [-6.799, 8.813, 11.97], [-8.286, 4.872, 13.458], [-2.985, 8.002, 13.702], [-5.044, 3.747, 13.72], [-2.071, 2.107, 13.738], [-2.997, 11.084, 13.728], [2.852, 8.37, 13.849], [0.604, 6.348, 14.009], [0.655, 3.292, 14.151], [-0.151, 9.613, 14.12], [-2.203, 5.05, 14.254], [-5.787, 6.604, 14.202], [-6.04, 9.371, 14.629], [-1.268, 7.373, 16.234], [-3.62, 2.724, 16.336], [-4.793, 11.845, 16.343], [-0.376, 1.169, 16.436], [-6.73, 4.362, 16.494], [-1.648, 10.475, 16.534], [-3.959, 5.77, 16.605], [1.423, 8.96, 16.626], [-4.238, 8.753, 16.696], [-7.075, 7.394, 16.642], [-0.878, 4.227, 16.695], [1.741, 5.866, 16.844], [-2.012, 1.924, 19.141], [0.728, 3.505, 19.192], [0.269, 6.604, 19.274], [3.034, 8.015, 19.029], [-5.151, 3.478, 19.173], [-2.465, 5.034, 19.277], [-2.796, 8.117, 19.194], [-0.131, 9.718, 19.122], [-8.259, 4.998, 19.169], [-5.52, 6.543, 19.11], [-5.861, 9.626, 19.223], [-3.244, 11.22, 19.084], [1.469, 8.996, 21.671], [-0.459, 1.158, 22.05], [-0.86, 4.191, 21.736], [1.979, 5.679, 21.841], [-1.634, 10.409, 21.739], [-3.53, 2.736, 21.881], [-4.05, 5.764, 21.815], [-1.453, 7.3, 21.759], [-4.771, 11.993, 21.788], [-6.763, 4.172, 21.895], [-6.988, 7.259, 21.856], [-4.406, 8.97, 21.93]]}, "structure_relaxed_in_r2scan": {"lattice_angstrom": [[4.639, 9.278, 0.0], [-9.278, 4.639, 0.0], [-0.178, -4.491, 39.699]], "species": ["Y", "Ag", "Ag", "Ag", "Ag", "Y", "Y", "Ag", "Y", "Y", "Ag", "Y", "Y", "Te", "Te", "Te", "Ag", "Te", "Y", "Y", "Te", "Y", "Te", "Y", "Y", "Cd", "Cd", "Cd", "Cd", "Cd", "Te", "Te", "Te", "Te", "Te", "Cd", "Cd", "Cd", "Cd", "Cd", "Te", "Te", "Te", "Te", "Te", "Cd", "Cd", "Cd", "Cd", "Cd", "Te", "Te", "Te", "Te", "Te", "Cd", "Cd", "Cd", "Cd", "Cd", "Te", "Te", "Te", "Te", "Te", "Cd", "Cd", "Cd", "Cd", "Cd", "Te", "Te", "Te", "Te", "Te", "Cd", "Cd", "Cd", "Cd", "Cd", "Te", "Te", "Te", "Te", "Te", "Y", "Cd", "Cd", "Cd", "Y", "Cd", "Te", "Te", "Te", "Te", "Cd", "Y", "Y", "Y", "Y", "Te", "Te", "Y", "Ag", "Ag", "Ag", "Ag", "Ag", "Ag", "Ag", "Y", "Ag", "Ag", "Y", "Y", "Y", "Ag", "Y", "Y", "Ag", "Y", "Ag", "Y", "Ag", "Y", "Ag", "Y", "Ag", "Y", "Ag", "Y", "Ag", "Y", "Ag", "Y", "Ag", "Y", "Ag", "Y", "Ag", "Y", "Ag", "Y", "Ag"], "cartesian_positions_angstrom": [[0.495, 11.162, -15.684], [0.941, 8.039, -15.56], [-1.669, 3.568, -15.503], [-7.483, 6.282, -15.511], [-2.176, 9.499, -15.38], [-2.799, 12.538, -15.346], [-4.959, 7.994, -15.317], [-4.543, 4.942, -15.466], [1.149, 4.706, -15.074], [-1.796, 6.571, -15.083], [-5.467, 10.976, -15.17], [3.537, 9.802, -14.824], [0.15, 9.259, -12.938], [-5.594, 2.739, -12.932], [0.197, 2.638, -12.734], [-3.73, 6.609, -12.646], [-6.283, 9.219, -12.618], [-4.533, 12.555, -12.685], [-2.7, 3.545, -12.566], [-3.354, 9.695, -12.529], [0.275, 6.321, -12.477], [-6.619, 5.618, -12.529], [2.048, 10.155, -10.873], [2.582, 7.244, -10.617], [0.355, 4.27, -10.117], [-1.22, 9.252, -10.048], [-5.686, 9.007, -9.827], [-2.7, 5.092, -9.859], [-8.29, 4.79, -9.848], [-5.471, 4.322, -9.9], [0.095, 6.853, -8.405], [-4.648, 11.582, -8.361], [-4.52, 6.955, -8.213], [-0.192, 11.395, -8.161], [-0.01, 2.203, -8.004], [2.337, 6.973, -6.598], [-2.499, 2.319, -6.572], [-2.197, 6.982, -6.559], [-2.369, 11.612, -6.502], [-6.855, 6.964, -6.55], [2.32, 9.278, -4.92], [-2.32, 4.639, -4.92], [-2.32, 9.278, -4.92], [-6.959, 4.639, -4.92], [-6.959, 9.278, -4.92], [-4.639, 9.278, -3.28], [0.0, 0.0, -3.28], [0.0, 4.639, -3.28], [0.0, 9.278, -3.28], [-4.639, 4.639, -3.28], [-4.639, 11.598, -1.64], [0.0, 2.32, -1.64], [0.0, 6.959, -1.64], [0.0, 11.598, -1.64], [-4.639, 6.959, -1.64], [-2.32, 6.959, 0.0], [-2.32, 11.598, 0.0], [-6.959, 6.959, 0.0], [2.32, 6.959, 0.0], [-2.32, 2.32, 0.0], [-2.32, 9.278, 1.64], [-6.959, 4.639, 1.64], [-6.959, 9.278, 1.64], [2.32, 9.278, 1.64], [-2.32, 4.639, 1.64], [0.0, 4.639, 3.28], [0.0, 9.278, 3.28], [-4.639, 4.639, 3.28], [-4.639, 9.278, 3.28], [0.0, 0.0, 3.28], [0.0, 6.959, 4.92], [0.0, 11.598, 4.92], [-4.639, 6.959, 4.92], [-4.639, 11.598, 4.92], [0.0, 2.32, 4.92], [-7.106, 7.164, 6.485], [2.36, 6.785, 6.635], [-2.344, 2.39, 6.61], [-2.186, 7.197, 6.481], [-2.319, 11.634, 6.556], [2.418, 9.247, 8.119], [-2.416, 4.847, 8.123], [-6.88, 4.745, 8.142], [-2.547, 9.36, 8.284], [-6.817, 9.183, 8.372], [-4.683, 6.961, 8.525], [0.01, 9.302, 9.542], [-4.729, 13.467, 10.122], [-6.513, 4.137, 11.022], [-2.036, 4.721, 11.148], [-5.517, 11.102, 11.404], [-3.996, 2.321, 11.258], [0.031, 2.365, 11.352], [-0.624, 7.403, 11.558], [-4.547, 6.64, 11.434], [-6.839, 8.731, 12.083], [-8.312, 4.855, 13.469], [-2.956, 7.989, 13.753], [-5.049, 3.718, 13.776], [-2.084, 2.091, 13.778], [-2.984, 11.079, 13.778], [2.861, 8.344, 13.901], [0.6, 6.342, 14.056], [0.595, 3.277, 14.215], [-0.149, 9.614, 14.269], [-2.197, 5.032, 14.255], [-5.776, 6.594, 14.214], [-6.081, 9.334, 14.696], [-1.266, 7.361, 16.261], [-3.618, 2.694, 16.36], [-4.809, 11.817, 16.354], [-0.375, 1.161, 16.414], [-6.757, 4.344, 16.531], [-1.647, 10.482, 16.602], [-3.966, 5.752, 16.627], [1.422, 8.938, 16.683], [-4.246, 8.747, 16.712], [-7.078, 7.359, 16.654], [-0.91, 4.225, 16.732], [1.74, 5.848, 16.885], [-2.016, 1.924, 19.132], [0.737, 3.485, 19.213], [0.274, 6.594, 19.29], [3.049, 8.0, 19.048], [-5.145, 3.48, 19.163], [-2.465, 5.038, 19.294], [-2.799, 8.108, 19.184], [-0.135, 9.717, 19.139], [-8.267, 5.003, 19.164], [-5.532, 6.546, 19.136], [-5.863, 9.626, 19.23], [-3.254, 11.23, 19.103], [1.504, 8.989, 21.672], [-0.457, 1.166, 22.041], [-0.876, 4.181, 21.742], [1.99, 5.662, 21.824], [-1.664, 10.405, 21.729], [-3.549, 2.709, 21.864], [-4.025, 5.761, 21.816], [-1.457, 7.332, 21.772], [-4.78, 11.995, 21.758], [-6.761, 4.169, 21.866], [-7.005, 7.256, 21.856], [-4.393, 8.952, 21.893]]}}, {"contact_face": "(100)", "contact_strains_percent": [-4.6, -4.6], "area_angstrom2": 107.6, "formula": "Ag27Cd34Te42Y34", "electron_barrier_eV": 0.28, "hole_barrier_eV": 0.96, "interface_energy_J_per_m2": -0.97, "rough_electron_barriers_at_the_semiconductors_upper_and_lower_faces_from_the_field_in_its_middle_eV": [0.48, 0.08], "k_mesh": [4, 4, 1], "largest_force_eV_per_angstrom": 0.076, "relaxation_settled": true, "thickest_mixed_layer_angstrom": 5.1, "contact_atoms": 61, "contact_atoms_over_3.6_angstrom_from_the_semiconductors": 32, "structure_from_the_learned_potential": {"lattice_angstrom": [[4.639, 9.278, 0.0], [-9.278, 4.639, 0.0], [1.202, -4.554, 38.714]], "species": ["Ag", "Ag", "Ag", "Ag", "Ag", "Ag", "Ag", "Ag", "Ag", "Te", "Y", "Y", "Y", "Y", "Y", "Y", "Y", "Te", "Te", "Te", "Te", "Te", "Cd", "Cd", "Cd", "Cd", "Y", "Cd", "Y", "Te", "Te", "Te", "Te", "Te", "Cd", "Cd", "Cd", "Cd", "Cd", "Te", "Te", "Te", "Te", "Te", "Cd", "Cd", "Cd", "Cd", "Cd", "Te", "Te", "Te", "Te", "Te", "Cd", "Cd", "Cd", "Cd", "Cd", "Te", "Te", "Te", "Te", "Te", "Cd", "Cd", "Cd", "Cd", "Cd", "Te", "Te", "Te", "Te", "Te", "Cd", "Cd", "Cd", "Cd", "Cd", "Te", "Te", "Te", "Te", "Te", "Cd", "Cd", "Cd", "Y", "Cd", "Te", "Te", "Te", "Te", "Te", "Y", "Y", "Y", "Y", "Y", "Y", "Ag", "Ag", "Ag", "Ag", "Ag", "Ag", "Ag", "Te", "Ag", "Ag", "Y", "Y", "Y", "Y", "Y", "Y", "Y", "Y", "Y", "Ag", "Ag", "Ag", "Ag", "Ag", "Ag", "Ag", "Ag", "Ag", "Y", "Y", "Y", "Y", "Y", "Y", "Y", "Y", "Y"], "cartesian_positions_angstrom": [[-3.064, 13.324, -16.005], [2.259, 6.648, -15.928], [0.516, 2.685, -15.989], [-3.488, 4.684, -15.982], [0.628, 11.014, -15.809], [-1.534, 7.907, -15.757], [-5.946, 6.29, -15.959], [-4.819, 9.144, -15.545], [3.367, 9.501, -15.688], [-2.464, 9.656, -13.557], [-4.718, 11.794, -13.958], [-1.773, 2.957, -14.034], [-5.498, 3.083, -13.7], [-7.88, 5.815, -13.591], [0.819, 8.707, -13.84], [-3.907, 6.816, -13.7], [1.732, 4.601, -13.602], [-0.891, 6.033, -13.726], [-3.437, 4.415, -11.775], [2.427, 6.994, -11.799], [-2.984, 12.821, -11.49], [-6.029, 7.514, -11.621], [-0.723, 9.55, -10.203], [-0.31, 2.776, -11.26], [1.528, 10.66, -11.574], [0.267, 5.295, -10.3], [3.82, 8.981, -10.01], [-3.393, 9.193, -9.655], [-5.547, 5.012, -9.856], [0.016, 2.065, -8.331], [-4.702, 2.533, -8.276], [0.091, 7.294, -8.3], [-4.662, 11.44, -8.156], [-4.528, 7.055, -8.002], [2.295, 6.94, -6.533], [-2.346, 2.329, -6.592], [-2.092, 6.936, -6.519], [-2.308, 11.598, -6.529], [-6.982, 6.968, -6.518], [2.32, 9.278, -4.92], [-2.32, 4.639, -4.92], [-2.32, 9.278, -4.92], [-6.959, 4.639, -4.92], [-6.959, 9.278, -4.92], [-4.639, 9.278, -3.28], [0.0, 0.0, -3.28], [0.0, 4.639, -3.28], [0.0, 9.278, -3.28], [-4.639, 4.639, -3.28], [-4.639, 11.598, -1.64], [0.0, 2.32, -1.64], [0.0, 6.959, -1.64], [0.0, 11.598, -1.64], [-4.639, 6.959, -1.64], [-2.32, 6.959, 0.0], [-2.32, 11.598, 0.0], [-6.959, 6.959, 0.0], [2.32, 6.959, 0.0], [-2.32, 2.32, 0.0], [-2.32, 9.278, 1.64], [-6.959, 4.639, 1.64], [-6.959, 9.278, 1.64], [2.32, 9.278, 1.64], [-2.32, 4.639, 1.64], [0.0, 4.639, 3.28], [0.0, 9.278, 3.28], [-4.639, 4.639, 3.28], [-4.639, 9.278, 3.28], [0.0, 0.0, 3.28], [0.0, 6.959, 4.92], [0.0, 11.598, 4.92], [-4.639, 6.959, 4.92], [-4.639, 11.598, 4.92], [0.0, 2.32, 4.92], [-6.98, 7.014, 6.588], [2.314, 6.964, 6.545], [-2.304, 2.507, 6.545], [-2.324, 6.866, 6.564], [-2.315, 11.529, 6.511], [2.459, 9.35, 8.043], [-2.04, 4.68, 8.314], [-7.179, 4.573, 8.144], [-2.272, 9.232, 8.255], [2.138, 4.732, 8.365], [-4.619, 4.43, 9.095], [0.217, 8.789, 9.715], [-4.811, 12.778, 9.778], [-4.692, 9.465, 10.036], [1.887, 6.758, 10.854], [-5.391, 6.722, 11.155], [-4.286, 2.249, 11.221], [-0.921, 5.632, 12.169], [0.242, 1.005, 12.068], [-2.765, 9.955, 12.447], [1.758, 3.977, 12.724], [-5.949, 4.176, 12.931], [0.2, 8.601, 12.993], [-5.192, 11.87, 12.951], [-2.053, 2.913, 13.044], [-3.409, 7.073, 13.385], [-0.576, 4.773, 15.02], [2.854, 9.495, 14.822], [-5.295, 9.268, 14.879], [1.818, 6.594, 14.88], [0.387, 11.201, 14.935], [-3.678, 4.73, 15.143], [-6.128, 6.418, 15.146], [-3.268, 12.815, 15.125], [0.371, 2.193, 14.704], [-1.322, 7.238, 15.608], [-5.693, 3.751, 17.21], [-2.123, 2.794, 16.872], [-8.62, 5.605, 17.323], [-2.32, 9.931, 15.554], [0.928, 8.78, 16.867], [-5.196, 11.623, 17.117], [-4.108, 7.164, 17.065], [-0.922, 5.78, 18.266], [-7.448, 8.774, 16.815], [-6.36, 6.46, 19.161], [-3.553, 4.762, 18.946], [0.003, 3.032, 19.209], [-3.335, 13.128, 19.426], [0.239, 10.991, 18.873], [3.002, 9.522, 19.115], [-5.061, 9.334, 18.97], [-1.744, 8.609, 18.213], [1.8, 6.501, 18.939], [-5.516, 4.182, 21.088], [-2.411, 2.644, 20.86], [-8.619, 5.582, 21.797], [-2.462, 10.487, 20.184], [0.438, 8.613, 20.687], [-5.474, 11.842, 20.981], [-3.77, 7.315, 20.743], [-1.043, 5.877, 22.008], [-7.209, 8.788, 20.991]]}, "structure_relaxed_in_r2scan": {"lattice_angstrom": [[4.639, 9.278, 0.0], [-9.278, 4.639, 0.0], [1.199, -4.528, 38.706]], "species": ["Ag", "Ag", "Ag", "Ag", "Ag", "Ag", "Ag", "Ag", "Ag", "Te", "Y", "Y", "Y", "Y", "Y", "Y", "Y", "Te", "Te", "Te", "Te", "Te", "Cd", "Cd", "Cd", "Cd", "Y", "Cd", "Y", "Te", "Te", "Te", "Te", "Te", "Cd", "Cd", "Cd", "Cd", "Cd", "Te", "Te", "Te", "Te", "Te", "Cd", "Cd", "Cd", "Cd", "Cd", "Te", "Te", "Te", "Te", "Te", "Cd", "Cd", "Cd", "Cd", "Cd", "Te", "Te", "Te", "Te", "Te", "Cd", "Cd", "Cd", "Cd", "Cd", "Te", "Te", "Te", "Te", "Te", "Cd", "Cd", "Cd", "Cd", "Cd", "Te", "Te", "Te", "Te", "Te", "Cd", "Cd", "Cd", "Y", "Cd", "Te", "Te", "Te", "Te", "Te", "Y", "Y", "Y", "Y", "Y", "Y", "Ag", "Ag", "Ag", "Ag", "Ag", "Ag", "Ag", "Te", "Ag", "Ag", "Y", "Y", "Y", "Y", "Y", "Y", "Y", "Y", "Y", "Ag", "Ag", "Ag", "Ag", "Ag", "Ag", "Ag", "Ag", "Ag", "Y", "Y", "Y", "Y", "Y", "Y", "Y", "Y", "Y"], "cartesian_positions_angstrom": [[-3.143, 13.318, -16.045], [2.272, 6.628, -15.928], [0.483, 2.631, -16.007], [-3.453, 4.711, -15.966], [0.665, 10.971, -15.78], [-1.573, 7.915, -15.741], [-5.972, 6.243, -15.863], [-4.735, 9.099, -15.611], [3.359, 9.499, -15.656], [-2.339, 9.69, -13.563], [-4.696, 11.682, -13.981], [-1.79, 2.989, -14.026], [-5.544, 3.236, -13.88], [-8.077, 5.744, -13.595], [0.897, 8.637, -13.9], [-3.877, 6.85, -13.7], [1.678, 4.572, -13.628], [-0.923, 6.058, -13.643], [-3.539, 4.366, -11.781], [2.47, 6.911, -11.817], [-3.005, 12.795, -11.523], [-6.114, 7.433, -11.703], [-0.606, 9.549, -10.136], [-0.29, 2.827, -11.24], [1.543, 10.659, -11.641], [0.306, 5.327, -10.316], [3.775, 8.967, -10.072], [-3.319, 9.247, -9.677], [-5.634, 5.023, -9.844], [0.02, 2.027, -8.331], [-4.714, 2.577, -8.228], [0.079, 7.264, -8.26], [-4.667, 11.454, -8.162], [-4.547, 7.102, -8.039], [2.305, 6.944, -6.54], [-2.354, 2.328, -6.602], [-2.144, 6.931, -6.533], [-2.327, 11.604, -6.538], [-6.96, 6.966, -6.532], [2.32, 9.278, -4.92], [-2.32, 4.639, -4.92], [-2.32, 9.278, -4.92], [-6.959, 4.639, -4.92], [-6.959, 9.278, -4.92], [-4.639, 9.278, -3.28], [0.0, 0.0, -3.28], [0.0, 4.639, -3.28], [0.0, 9.278, -3.28], [-4.639, 4.639, -3.28], [-4.639, 11.598, -1.64], [0.0, 2.32, -1.64], [0.0, 6.959, -1.64], [0.0, 11.598, -1.64], [-4.639, 6.959, -1.64], [-2.32, 6.959, 0.0], [-2.32, 11.598, 0.0], [-6.959, 6.959, 0.0], [2.32, 6.959, 0.0], [-2.32, 2.32, 0.0], [-2.32, 9.278, 1.64], [-6.959, 4.639, 1.64], [-6.959, 9.278, 1.64], [2.32, 9.278, 1.64], [-2.32, 4.639, 1.64], [0.0, 4.639, 3.28], [0.0, 9.278, 3.28], [-4.639, 4.639, 3.28], [-4.639, 9.278, 3.28], [0.0, 0.0, 3.28], [0.0, 6.959, 4.92], [0.0, 11.598, 4.92], [-4.639, 6.959, 4.92], [-4.639, 11.598, 4.92], [0.0, 2.32, 4.92], [-6.979, 7.009, 6.601], [2.315, 6.992, 6.557], [-2.311, 2.507, 6.551], [-2.327, 6.882, 6.575], [-2.317, 11.537, 6.532], [2.461, 9.374, 8.047], [-2.04, 4.687, 8.297], [-7.175, 4.578, 8.152], [-2.236, 9.24, 8.261], [2.173, 4.742, 8.328], [-4.61, 4.426, 9.127], [0.253, 8.781, 9.773], [-4.829, 12.76, 9.775], [-4.667, 9.476, 10.056], [1.824, 6.657, 10.869], [-5.342, 6.745, 11.181], [-4.322, 2.285, 11.205], [-0.898, 5.552, 12.145], [0.277, 0.97, 12.067], [-2.819, 9.954, 12.557], [1.789, 3.964, 12.774], [-5.97, 4.192, 12.963], [0.145, 8.577, 13.059], [-5.208, 11.909, 12.942], [-2.067, 2.862, 13.028], [-3.35, 7.012, 13.42], [-0.606, 4.798, 15.01], [2.794, 9.495, 14.803], [-5.254, 9.257, 14.899], [1.822, 6.609, 14.896], [0.357, 11.17, 14.954], [-3.676, 4.7, 15.126], [-6.116, 6.438, 15.134], [-3.281, 12.767, 15.148], [0.362, 2.21, 14.692], [-1.29, 7.275, 15.634], [-5.691, 3.774, 17.192], [-2.138, 2.783, 16.858], [-8.612, 5.64, 17.256], [-2.361, 9.902, 15.685], [0.937, 8.781, 16.905], [-5.236, 11.671, 17.144], [-4.093, 7.097, 17.086], [-0.904, 5.69, 18.196], [-7.43, 8.784, 16.768], [-6.347, 6.444, 19.127], [-3.559, 4.732, 18.966], [0.034, 2.974, 19.195], [-3.368, 13.233, 19.433], [0.24, 11.007, 18.855], [3.007, 9.525, 19.092], [-5.1, 9.318, 18.924], [-1.715, 8.479, 18.32], [1.769, 6.508, 18.934], [-5.526, 4.173, 21.129], [-2.39, 2.628, 20.811], [-8.604, 5.593, 21.922], [-2.505, 10.55, 20.052], [0.453, 8.66, 20.749], [-5.499, 11.882, 20.975], [-3.8, 7.321, 20.733], [-1.028, 5.874, 21.91], [-7.204, 8.782, 20.952]]}}, {"contact_face": "(210)", "contact_strains_percent": [4.5, -6.5], "area_angstrom2": 86.1, "formula": "Ag20Cd27Te33Y25", "electron_barrier_eV": 0.14, "hole_barrier_eV": 1.1, "interface_energy_J_per_m2": -0.93, "k_mesh": [4, 4, 1], "largest_force_eV_per_angstrom": 0.094, "relaxation_settled": true, "thickest_mixed_layer_angstrom": 3.7, "contact_atoms": 45, "contact_atoms_over_3.6_angstrom_from_the_semiconductors": 19, "structure_from_the_learned_potential": {"lattice_angstrom": [[-9.278, 0.0, 0.0], [-4.639, -9.278, 0.0], [-0.069, 4.117, 37.215]], "species": ["Ag", "Ag", "Ag", "Y", "Y", "Y", "Ag", "Ag", "Te", "Cd", "Y", "Te", "Te", "Te", "Te", "Y", "Y", "Cd", "Cd", "Cd", "Te", "Te", "Te", "Te", "Cd", "Cd", "Cd", "Cd", "Te", "Te", "Te", "Te", "Cd", "Cd", "Cd", "Cd", "Te", "Te", "Te", "Te", "Cd", "Cd", "Cd", "Cd", "Te", "Te", "Te", "Te", "Cd", "Cd", "Cd", "Cd", "Te", "Te", "Te", "Te", "Cd", "Cd", "Cd", "Cd", "Te", "Te", "Te", "Te", "Cd", "Cd", "Y", "Y", "Te", "Te", "Te", "Te", "Cd", "Y", "Y", "Ag", "Ag", "Ag", "Y", "Y", "Y", "Ag", "Ag", "Ag", "Y", "Y", "Y", "Ag", "Ag", "Ag", "Y", "Y", "Y", "Ag", "Ag", "Ag", "Y", "Y", "Y", "Ag", "Ag", "Ag", "Y", "Y", "Y"], "cartesian_positions_angstrom": [[-6.236, -5.832, -15.93], [-8.089, -2.328, -15.805], [-13.917, -8.961, -15.857], [-8.816, -4.963, -14.599], [-7.564, -8.126, -14.519], [-10.64, -1.928, -13.962], [-10.809, -7.165, -14.606], [-2.682, -4.604, -14.311], [-4.576, -1.372, -13.85], [-4.421, -6.729, -14.036], [-11.746, -9.179, -12.733], [-7.958, -2.875, -12.554], [-5.476, -8.71, -12.143], [-9.255, -7.041, -12.211], [-2.515, -3.785, -11.592], [-5.284, -2.821, -11.096], [-9.186, -4.623, -10.329], [-6.096, -5.602, -9.955], [-10.213, -9.098, -9.795], [-8.42, -0.06, -9.664], [-9.234, -2.417, -8.266], [-4.617, -2.213, -8.27], [-9.258, -6.868, -8.251], [-4.579, -7.122, -8.09], [-6.919, -2.33, -6.555], [-2.262, -2.307, -6.564], [-6.941, -6.986, -6.515], [-11.507, -6.934, -6.496], [-6.959, 0.0, -4.92], [-2.32, 0.0, -4.92], [-6.959, -4.639, -4.92], [-11.598, -4.639, -4.92], [-4.639, -4.639, -3.28], [-9.278, -4.639, -3.28], [0.0, 0.0, -3.28], [-4.639, 0.0, -3.28], [-4.639, -2.32, -1.64], [-9.278, -2.32, -1.64], [-4.639, -6.959, -1.64], [-9.278, -6.959, -1.64], [-11.598, -6.959, 0.0], [-6.959, -6.959, 0.0], [-6.959, -2.32, 0.0], [-2.32, -2.32, 0.0], [-11.598, -4.639, 1.64], [-6.959, -4.639, 1.64], [-6.959, 0.0, 1.64], [-2.32, 0.0, 1.64], [-9.278, -9.278, 3.28], [-4.639, -9.278, 3.28], [-4.639, -4.639, 3.28], [-9.278, -4.639, 3.28], [-9.278, -6.959, 4.92], [-4.639, -6.959, 4.92], [-4.639, -2.32, 4.92], [-9.278, -2.32, 4.92], [-2.313, -2.137, 6.588], [-6.954, -2.295, 6.515], [-11.621, -6.991, 6.5], [-6.922, -7.087, 6.568], [-6.689, -9.244, 8.414], [-11.826, -9.29, 8.13], [-6.902, -4.656, 8.139], [-2.486, -4.632, 8.132], [-9.311, -8.444, 9.306], [-12.264, -9.498, 10.982], [-9.362, -5.299, 9.824], [-4.672, -4.822, 10.225], [-4.888, -1.929, 10.816], [-9.27, -2.704, 11.337], [-7.033, -6.151, 11.699], [-11.443, -5.673, 12.138], [-6.094, -9.109, 11.497], [-9.455, -8.282, 12.487], [-2.817, -2.698, 12.821], [-5.987, -1.802, 13.59], [-5.317, -4.593, 13.76], [-12.536, -8.012, 13.252], [-8.554, -4.506, 13.815], [-9.121, -1.131, 14.001], [-6.238, -7.464, 14.371], [-3.244, -0.549, 14.947], [-9.042, -6.899, 15.388], [-10.805, -3.269, 15.423], [-12.108, -5.902, 15.343], [-4.596, -2.933, 16.12], [-6.184, 0.128, 15.829], [-6.459, -5.317, 16.445], [-7.703, -2.506, 16.297], [-4.344, -8.374, 16.487], [-9.233, -4.76, 17.576], [-1.346, -1.423, 17.506], [-7.778, -7.913, 17.802], [-2.836, -4.253, 18.141], [-5.005, -0.891, 18.428], [-10.922, -7.181, 18.153], [-6.385, -3.545, 19.091], [-7.857, -0.312, 19.136], [-4.702, -6.525, 18.841], [-9.241, -2.806, 20.205], [-1.516, 0.466, 20.472], [-7.522, -6.057, 20.266], [-3.163, -2.184, 20.364], [-9.47, -8.465, 20.98], [-10.823, -5.339, 20.724]]}, "structure_relaxed_in_r2scan": {"lattice_angstrom": [[-9.278, 0.0, 0.0], [-4.639, -9.278, 0.0], [-0.081, 4.097, 37.207]], "species": ["Ag", "Ag", "Ag", "Y", "Y", "Y", "Ag", "Ag", "Te", "Cd", "Y", "Te", "Te", "Te", "Te", "Y", "Y", "Cd", "Cd", "Cd", "Te", "Te", "Te", "Te", "Cd", "Cd", "Cd", "Cd", "Te", "Te", "Te", "Te", "Cd", "Cd", "Cd", "Cd", "Te", "Te", "Te", "Te", "Cd", "Cd", "Cd", "Cd", "Te", "Te", "Te", "Te", "Cd", "Cd", "Cd", "Cd", "Te", "Te", "Te", "Te", "Cd", "Cd", "Cd", "Cd", "Te", "Te", "Te", "Te", "Cd", "Cd", "Y", "Y", "Te", "Te", "Te", "Te", "Cd", "Y", "Y", "Ag", "Ag", "Ag", "Y", "Y", "Y", "Ag", "Ag", "Ag", "Y", "Y", "Y", "Ag", "Ag", "Ag", "Y", "Y", "Y", "Ag", "Ag", "Ag", "Y", "Y", "Y", "Ag", "Ag", "Ag", "Y", "Y", "Y"], "cartesian_positions_angstrom": [[-6.187, -5.82, -15.901], [-8.069, -2.286, -15.772], [-13.94, -8.961, -15.835], [-8.861, -4.946, -14.645], [-7.628, -8.095, -14.586], [-10.642, -1.894, -13.979], [-10.827, -7.196, -14.586], [-2.692, -4.592, -14.302], [-4.594, -1.334, -13.911], [-4.397, -6.737, -14.007], [-11.76, -9.175, -12.652], [-7.957, -2.881, -12.539], [-5.53, -8.668, -12.189], [-9.229, -6.996, -12.209], [-2.457, -3.726, -11.583], [-5.233, -2.802, -11.164], [-9.181, -4.621, -10.316], [-6.09, -5.588, -9.975], [-10.143, -9.162, -9.883], [-8.413, -0.05, -9.693], [-9.255, -2.402, -8.232], [-4.652, -2.341, -8.254], [-9.244, -6.928, -8.246], [-4.577, -7.096, -8.102], [-6.936, -2.327, -6.57], [-2.31, -2.311, -6.596], [-6.925, -6.985, -6.54], [-11.504, -6.929, -6.528], [-6.959, 0.0, -4.92], [-2.32, 0.0, -4.92], [-6.959, -4.639, -4.92], [-11.598, -4.639, -4.92], [-4.639, -4.639, -3.28], [-9.278, -4.639, -3.28], [0.0, 0.0, -3.28], [-4.639, 0.0, -3.28], [-4.639, -2.32, -1.64], [-9.278, -2.32, -1.64], [-4.639, -6.959, -1.64], [-9.278, -6.959, -1.64], [-11.598, -6.959, 0.0], [-6.959, -6.959, 0.0], [-6.959, -2.32, 0.0], [-2.32, -2.32, 0.0], [-11.598, -4.639, 1.64], [-6.959, -4.639, 1.64], [-6.959, 0.0, 1.64], [-2.32, 0.0, 1.64], [-9.278, -9.278, 3.28], [-4.639, -9.278, 3.28], [-4.639, -4.639, 3.28], [-9.278, -4.639, 3.28], [-9.278, -6.959, 4.92], [-4.639, -6.959, 4.92], [-4.639, -2.32, 4.92], [-9.278, -2.32, 4.92], [-2.315, -2.148, 6.61], [-6.955, -2.307, 6.539], [-11.619, -6.986, 6.516], [-6.926, -7.075, 6.592], [-6.709, -9.24, 8.392], [-11.834, -9.287, 8.12], [-6.896, -4.657, 8.148], [-2.506, -4.638, 8.12], [-9.324, -8.457, 9.332], [-12.278, -9.488, 10.983], [-9.381, -5.298, 9.842], [-4.666, -4.825, 10.307], [-4.871, -1.924, 10.806], [-9.322, -2.709, 11.354], [-7.068, -6.147, 11.714], [-11.423, -5.704, 12.142], [-6.02, -9.046, 11.552], [-9.416, -8.321, 12.512], [-2.87, -2.708, 12.863], [-5.996, -1.793, 13.628], [-5.309, -4.592, 13.798], [-12.492, -8.071, 13.301], [-8.547, -4.506, 13.849], [-9.14, -1.148, 13.992], [-6.234, -7.46, 14.386], [-3.258, -0.557, 14.952], [-9.02, -6.927, 15.372], [-10.815, -3.229, 15.418], [-12.072, -5.87, 15.32], [-4.615, -2.945, 16.148], [-6.164, 0.139, 15.845], [-6.48, -5.333, 16.458], [-7.703, -2.51, 16.248], [-4.316, -8.344, 16.492], [-9.23, -4.731, 17.548], [-1.388, -1.386, 17.481], [-7.795, -7.852, 17.85], [-2.799, -4.268, 18.115], [-4.99, -0.88, 18.427], [-10.903, -7.177, 18.13], [-6.406, -3.544, 19.086], [-7.821, -0.307, 19.144], [-4.656, -6.496, 18.859], [-9.309, -2.751, 20.179], [-1.528, 0.463, 20.434], [-7.435, -6.086, 20.331], [-3.155, -2.205, 20.362], [-9.458, -8.474, 20.957], [-10.82, -5.344, 20.679]]}}], "notes_on_the_results": {"notes": ["in cells 1, 2, 3 and 4 the two interfaces together are rich in the semiconductor's anions, as the search could choose among a face's endings and add atoms; a real contact with fewer to draw on could have another barrier", "at electron barriers under 0.12 eV the Fermi level is inside r²SCAN's own conduction band, whose electrons may hold the barrier up", "in all of its cells the two crystals have mixed, so the interface isn't abrupt: the barrier there is that of the mixed layer found, and not of the contact's own crystal and face, and the interface energy includes the heat of that reaction, as far as this thin cell and short search let it go", "the search could add or remove atoms at the chemical potentials given, as if from a reservoir, and the interface energy includes what that gained; had the two crystals been their only source, with pure elements left over, the same cells would give −0.40 J/m², or less if those elements reacted in turn", "the calculated gap is 0.2 to 0.4 eV narrower than the measured one"]}, "run_times": ["structure search with the learned potential PET-MAD, 4 runs (105 to 151 atoms): 572 to 974 s each on 16 vCPUs (AMD EPYC, Intel Xeon).", "r²SCAN relaxation in our DFT code (151 atoms): 158 s on 60 vCPUs (Intel Xeon).", "r²SCAN single point in our DFT code (151 atoms): 1,516 s on 60 vCPUs (Intel Xeon).", "r²SCAN relaxation in our DFT code, 3 runs (105 to 144 atoms): 238 to 749 s each on 16 vCPUs (AMD EPYC, Intel Xeon).", "r²SCAN single point in our DFT code, 2 runs (137 to 144 atoms): 204 to 240 s each on 60 vCPUs (AMD EPYC, Intel Xeon).", "r²SCAN single point in our DFT code (105 atoms): 218 s on 16 vCPUs (AMD EPYC)."]}